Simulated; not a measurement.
{"series": "Core levels after adsorption of TiCl4 on bare Al₂O₃", "what_changes": "its form and face", "about": "These values are gathered from the members' own records, and the series may have further members that aren't given here. A pair of members is compared in the methods that have both. The methods disagree on it if two put it in opposite orders, each by more than any stated margin, and it's otherwise too close to tell if one is within that margin. Signs are counted likewise. A percentage is null where the mean size is within the margin. Agreement between methods doesn't show that they're right.", "quantities": [{"quantity": "Ti 2p3/2 binding energy from the clean face's vacuum level, in eV", "methods_and_checks": ["Plane-wave PAW DFT in VASP 6.6.1, as the difference of total energies with and without a core hole, corrected on a surface for the hole's periodic images. Each functional takes the same structure, which r²SCAN+rVV10 in our DFT code relaxed, mostly from a learned potential's proposal. Each element's binding energies are tied to one measured line, so the functionals' agreement on their size shows little, and it's their changes between members that test them. The runs have a frozen core, and on our test molecules r²SCAN's 2p shifts of Al, Si, P and S were on average 6 to 7% larger than all-electron PySCF's, by up to 0.6 eV, and some metals' were off by as large a share or more. A small shift whose initial- and final-state parts nearly cancel can be off by a larger one. A member with unlike atoms of an element gives the sort that its note names. Unless the quantity names an element, that atom can be of another element from one member to the next, as the one that binds comes first. Outside metals each face has its own zero, its vacuum level, so a change of binding energy between faces includes that of their potentials, and spectra wouldn't show it as it stands. Members can differ in their site and coverage, and their own records have the known errors."], "members": [{"member": "bare α-Al₂O₃(0001)", "note": "2p3/2 of Ti in TiCl4, bonded to 4 Cl, and to 3 O of the surface; its own record has a doubt; its sort is unchecked against measurements. Its energy was slow to settle, probably as electrons drifted into a level that the hole pulls down, so every functional's value may include some or all of that transfer. Its values, but for PBEsol's, are from a second start, which stops sooner, with less transfer of electrons, and where a transfer is real the first may be the better.", "HSE06": 463.72, "PBEsol": 462.98}, {"member": "bare amorphous Al₂O₃", "note": "2p3/2 of Ti in TiCl4, bonded to 4 Cl, and to 2 O of the surface; its own record has a doubt; its sort is unchecked against measurements. Its energy was slow to settle, probably as electrons drifted into a level that the hole pulls down, so every functional's value may include some or all of that transfer. Its values, but for PBEsol's, are from a second start, which stops sooner, with less transfer of electrons, and where a transfer is real the first may be the better.", "HSE06": 464.29, "PBEsol": 463.65}]}, {"quantity": "shift from free TiCl4's Ti bonded to 4 Cl, in eV", "methods_and_checks": ["Plane-wave PAW DFT in VASP 6.6.1, as the difference of total energies with and without a core hole, corrected on a surface for the hole's periodic images. Each functional takes the same structure, which r²SCAN+rVV10 in our DFT code relaxed, mostly from a learned potential's proposal. Each element's binding energies are tied to one measured line, so the functionals' agreement on their size shows little, and it's their changes between members that test them. The runs have a frozen core, and on our test molecules r²SCAN's 2p shifts of Al, Si, P and S were on average 6 to 7% larger than all-electron PySCF's, by up to 0.6 eV, and some metals' were off by as large a share or more. A small shift whose initial- and final-state parts nearly cancel can be off by a larger one. A member with unlike atoms of an element gives the sort that its note names. Unless the quantity names an element, that atom can be of another element from one member to the next, as the one that binds comes first. Outside metals each face has its own zero, its vacuum level, so a change of binding energy between faces includes that of their potentials, and spectra wouldn't show it as it stands. Members can differ in their site and coverage, and their own records have the known errors."], "members": [{"member": "bare α-Al₂O₃(0001)", "note": "2p3/2 of Ti in TiCl4, bonded to 4 Cl, and to 3 O of the surface; counted from free TiCl4's Ti bonded to 4 Cl; its own record has a doubt; its sort is unchecked against measurements. Its energy was slow to settle, probably as electrons drifted into a level that the hole pulls down, so every functional's value may include some or all of that transfer. Its values, but for PBEsol's, are from a second start, which stops sooner, with less transfer of electrons, and where a transfer is real the first may be the better.", "HSE06": -1.23, "PBEsol": -1.57}, {"member": "bare amorphous Al₂O₃", "note": "2p3/2 of Ti in TiCl4, bonded to 4 Cl, and to 2 O of the surface; counted from free TiCl4's Ti bonded to 4 Cl; its own record has a doubt; its sort is unchecked against measurements. Its energy was slow to settle, probably as electrons drifted into a level that the hole pulls down, so every functional's value may include some or all of that transfer. Its values, but for PBEsol's, are from a second start, which stops sooner, with less transfer of electrons, and where a transfer is real the first may be the better.", "HSE06": -0.67, "PBEsol": -0.9}]}, {"quantity": "Cl 2p3/2 binding energy from the clean face's vacuum level, in eV", "methods_and_checks": ["Plane-wave PAW DFT in VASP 6.6.1, as the difference of total energies with and without a core hole, corrected on a surface for the hole's periodic images. Each functional takes the same structure, which r²SCAN+rVV10 in our DFT code relaxed, mostly from a learned potential's proposal. Each element's binding energies are tied to one measured line, so the functionals' agreement on their size shows little, and it's their changes between members that test them. The runs have a frozen core, and on our test molecules r²SCAN's 2p shifts of Al, Si, P and S were on average 6 to 7% larger than all-electron PySCF's, by up to 0.6 eV, and some metals' were off by as large a share or more. A small shift whose initial- and final-state parts nearly cancel can be off by a larger one. A member with unlike atoms of an element gives the sort that its note names. Unless the quantity names an element, that atom can be of another element from one member to the next, as the one that binds comes first. Outside metals each face has its own zero, its vacuum level, so a change of binding energy between faces includes that of their potentials, and spectra wouldn't show it as it stands. Members can differ in their site and coverage, and their own records have the known errors."], "members": [{"member": "bare α-Al₂O₃(0001)", "note": "2p3/2 of Cl in TiCl4, bonded to Ti, and to Al of the surface; the mean of 2 at 204.17 and 1 at 204.83 in r²SCAN; its own record has a doubt; its sort is unchecked against measurements", "r²SCAN": 204.39, "HSE06": 204.43, "PBEsol": 204.41}, {"member": "bare amorphous Al₂O₃", "note": "2p3/2 of Cl in TiCl4, bonded to Ti, and to Al of the surface; its sort is unchecked against measurements", "r²SCAN": 205.33, "HSE06": 205.38, "PBEsol": 205.29}], "agreement": {"margin": 0.1, "all methods": {"on_each_member's_sign": {"agree": 2, "disagree": 0}, "on_each_pair's_order": {"agree": 1, "disagree": 0}}, "HSE06 against r²SCAN": {"on_each_member's_sign": {"agree": 2, "disagree": 0}, "on_each_pair's_order": {"agree": 1, "disagree": 0}, "mean_difference": 0.045, "mean_absolute_difference_as_percent_of_the_mean_size": 0.0, "mean_absolute_difference_in_changes_between_members_as_percent_of_their_mean_size": 1.1}, "PBEsol against r²SCAN": {"on_each_member's_sign": {"agree": 2, "disagree": 0}, "on_each_pair's_order": {"agree": 1, "disagree": 0}, "mean_difference": -0.01, "mean_absolute_difference_as_percent_of_the_mean_size": 0.0, "mean_absolute_difference_in_changes_between_members_as_percent_of_their_mean_size": 6.4}}}, {"quantity": "shift from free TiCl4's Cl bonded to Ti, in eV", "methods_and_checks": ["Plane-wave PAW DFT in VASP 6.6.1, as the difference of total energies with and without a core hole, corrected on a surface for the hole's periodic images. Each functional takes the same structure, which r²SCAN+rVV10 in our DFT code relaxed, mostly from a learned potential's proposal. Each element's binding energies are tied to one measured line, so the functionals' agreement on their size shows little, and it's their changes between members that test them. The runs have a frozen core, and on our test molecules r²SCAN's 2p shifts of Al, Si, P and S were on average 6 to 7% larger than all-electron PySCF's, by up to 0.6 eV, and some metals' were off by as large a share or more. A small shift whose initial- and final-state parts nearly cancel can be off by a larger one. A member with unlike atoms of an element gives the sort that its note names. Unless the quantity names an element, that atom can be of another element from one member to the next, as the one that binds comes first. Outside metals each face has its own zero, its vacuum level, so a change of binding energy between faces includes that of their potentials, and spectra wouldn't show it as it stands. Members can differ in their site and coverage, and their own records have the known errors."], "members": [{"member": "bare α-Al₂O₃(0001)", "note": "2p3/2 of Cl in TiCl4, bonded to Ti, and to Al of the surface; the mean of 2 at -1.86 and 1 at -1.20 in r²SCAN; counted from free TiCl4's Cl bonded to Ti; its own record has a doubt; its sort is unchecked against measurements", "r²SCAN": -1.64, "HSE06": -1.63, "PBEsol": -1.62}, {"member": "bare amorphous Al₂O₃", "note": "2p3/2 of Cl in TiCl4, bonded to Ti, and to Al of the surface; counted from free TiCl4's Cl bonded to Ti; its sort is unchecked against measurements", "r²SCAN": -0.69, "HSE06": -0.68, "PBEsol": -0.74}], "agreement": {"margin": 0.1, "all methods": {"on_each_member's_sign": {"agree": 2, "disagree": 0}, "on_each_pair's_order": {"agree": 1, "disagree": 0}}, "HSE06 against r²SCAN": {"on_each_member's_sign": {"agree": 2, "disagree": 0}, "on_each_pair's_order": {"agree": 1, "disagree": 0}, "mean_difference": 0.01, "mean_absolute_difference_as_percent_of_the_mean_size": 0.9, "mean_absolute_difference_in_changes_between_members_as_percent_of_their_mean_size": 0.0}, "PBEsol against r²SCAN": {"on_each_member's_sign": {"agree": 2, "disagree": 0}, "on_each_pair's_order": {"agree": 1, "disagree": 0}, "mean_difference": -0.015, "mean_absolute_difference_as_percent_of_the_mean_size": 3.0, "mean_absolute_difference_in_changes_between_members_as_percent_of_their_mean_size": 7.4}}}, {"quantity": "shift from the substrate's own line, of a surface atom that the species has changed, in eV", "methods_and_checks": ["Plane-wave PAW DFT in VASP 6.6.1, as the difference of total energies with and without a core hole, corrected on a surface for the hole's periodic images. Each functional takes the same structure, which r²SCAN+rVV10 in our DFT code relaxed, mostly from a learned potential's proposal. Each element's binding energies are tied to one measured line, so the functionals' agreement on their size shows little, and it's their changes between members that test them. The runs have a frozen core, and on our test molecules r²SCAN's 2p shifts of Al, Si, P and S were on average 6 to 7% larger than all-electron PySCF's, by up to 0.6 eV, and some metals' were off by as large a share or more. A small shift whose initial- and final-state parts nearly cancel can be off by a larger one. A member with unlike atoms of an element gives the sort that its note names. Unless the quantity names an element, that atom can be of another element from one member to the next, as the one that binds comes first. Outside metals each face has its own zero, its vacuum level, so a change of binding energy between faces includes that of their potentials, and spectra wouldn't show it as it stands. Members can differ in their site and coverage, and their own records have the known errors."], "members": [{"member": "bare α-Al₂O₃(0001)", "note": "1s of surface O bonded to 3 Al, and to Ti of the species; the mean of 1 at 0.71 and 2 at 1.06 in r²SCAN; its own record has a doubt; its sort is unchecked against measurements", "r²SCAN": 0.94, "HSE06": 1.03, "PBEsol": 0.89}, {"member": "bare amorphous Al₂O₃", "note": "1s of surface O bonded to 2 Al, and to Ti of the species; its sort is unchecked against measurements", "r²SCAN": -0.06, "HSE06": 0.02, "PBEsol": -0.04}], "agreement": {"margin": 0.1, "all methods": {"on_each_member's_sign": {"agree": 1, "disagree": 0, "too_close_to_tell": 1}, "on_each_pair's_order": {"agree": 1, "disagree": 0}}, "HSE06 against r²SCAN": {"on_each_member's_sign": {"agree": 1, "disagree": 0, "too_close_to_tell": 1}, "on_each_pair's_order": {"agree": 1, "disagree": 0}, "mean_difference": 0.085, "mean_absolute_difference_as_percent_of_the_mean_size": 17.0, "mean_absolute_difference_in_changes_between_members_as_percent_of_their_mean_size": 1.0}, "PBEsol against r²SCAN": {"on_each_member's_sign": {"agree": 1, "disagree": 0, "too_close_to_tell": 1}, "on_each_pair's_order": {"agree": 1, "disagree": 0}, "mean_difference": -0.015, "mean_absolute_difference_as_percent_of_the_mean_size": 7.0, "mean_absolute_difference_in_changes_between_members_as_percent_of_their_mean_size": 7.0}}}]}